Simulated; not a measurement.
{"formula": "Mn2Co2GeSi", "space_group": "Pmc2_1", "property": "orbital make-up of the electronic states", "method": {"name": "r²SCAN, with Löwdin's projections of the states", "program": "our DFT code", "known_error": "In our tests on 61 crystals, our DFT code and VASP agreed within 0.05 eV on a centre and 1 point on a share nine times in ten, but another choice of orbitals often changes a share by 10 to 60% of itself, and typically moves a centre by 0.1 eV, or by 0.3 for an early metal's d and 0.7 for a metal's p."}, "notes": ["Our DFT code projects the states on free atoms' orbitals, made orthogonal by Löwdin's method, and our own script averages over energy, so counts and shares are approximate.", "A shell's centre is the mean energy of the middle 80% of its filled states, over all its element's atoms, and its marks are the means around their 10% and 90% points. Its count includes its share of the bonds, so a formally empty shell has one too.", "Energies are from the Fermi level, and states are counted down to −12 eV, or −17 for Ge 4s, Ge 4p and Si 3p. A shell may have gaps between its marks, so its centre is a mean and needn't be a level. Weight in a distant band can pull a mark far out, and the centre too.", "Densities of states are of both spins, and are converged to about 5%, except beside narrow peaks and in dips. Those at the Fermi level are averaged over about 0.1 eV, so beside a steep edge they take in its tail.", "The rest of the states lies in shells that aren't named, such as most elements' outer s, or in no orbital, as between the atoms. Most metals' empty p shells aren't projected on, so their neighbours' counts and shares take in part of that weight.", "The remaining notes are on the crystal's structure and ground state.", "r²SCAN puts the magnetic metals Cr, Fe and Co too low in energy beside many of their compounds, so one that has been made can seem unstable, most of all where that element is among its competing phases.", "r²SCAN can give a metal moments that are too large, or that the real one lacks, and can choose the wrong order.", "r²SCAN's large moments on Mn made several metals' volumes over 5% too large in our tests."], "structure": {"cell": {"a": 3.76, "b": 6.835, "c": 5.83}, "sites": [["Mn", "2a", 0, 0.0569, 0], ["Mn", "2b", 0.5, 0.4347, 0.0339], ["Co", "2a", 0, 0.3004, 0.3429], ["Co", "2b", 0.5, 0.1853, 0.6662], ["Ge", "2a", 0, 0.3684, 0.7394], ["Si", "2b", 0.5, 0.126, 0.2867]], "relaxed_in": "r²SCAN", "starting_structure": "a calculated one from the Materials Project"}, "values": {"filled_shells": {"Mn 3d": {"electrons_per_atom": 5.7, "centre_eV": -2.95, "lower_mark_eV": -4.9, "upper_mark_eV": -1.2}, "Co 3d": {"electrons_per_atom": 8.0, "centre_eV": -2.17, "lower_mark_eV": -4.3, "upper_mark_eV": -1.0}, "Ge 4s": {"electrons_per_atom": 1.5, "centre_eV": -9.94, "lower_mark_eV": -11.5, "upper_mark_eV": -5.5}, "Ge 4p": {"electrons_per_atom": 3.3, "centre_eV": -4.3, "lower_mark_eV": -6.7, "upper_mark_eV": -1.6}, "Si 3p": {"electrons_per_atom": 3.2, "centre_eV": -4.38, "lower_mark_eV": -6.6, "upper_mark_eV": -1.7}}, "states_at_the_fermi_level_per_eV_per_atom": 0.15, "mean_states_per_eV_per_atom_in_ranges_from_the_fermi_level": {"−1.5 to 0 eV": 0.81, "−0.3 to 0 eV": 0.12, "0 to 0.3 eV": 0.32, "0 to 1.5 eV": 0.61}, "shares_at_the_fermi_level_percent": {"Co 3d": 36, "Mn 3d": 24, "Si 3p": 14, "Ge 4p": 14, "Ge 4s": 2, "the rest": 10}, "states_at_the_fermi_level_per_eV_per_atom_of_its_element": {"Mn 3d": 0.11, "Co 3d": 0.16, "Ge 4s": 0.018, "Ge 4p": 0.12, "Si 3p": 0.13}}, "ground_state": {"method": "r²SCAN", "program": "our DFT code", "energy_above_hull_meV_per_atom": 37, "magnetic_order": "ferromagnetic"}, "notes_on_the_results": {"notes": ["Within 1.5 eV of the Fermi level the density of states, per eV and atom and averaged over about 0.1 eV, is highest (1.61) at −1.40 eV. Within 1.5 eV of the Fermi level it is lowest (0.12) at −0.15 eV."]}, "run_times": {"this_property": ["Our DFT code, r²SCAN single point with density of states (12 atoms, 300 k-points, 1,980-point k-mesh for the density of states, spin-polarised): 2.5 min on 16 vCPUs (AMD EPYC)."]}}